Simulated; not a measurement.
{"formula": "Ba2ZrO4", "space_group": "I4/mmm", "property": "point defect", "of": {"defect": "Ba on Zr's site"}, "method": {"name": "HSE06 supercell at one k-point, with the atoms held where r²SCAN left them after a search in PBEsol, and corrected for its size", "program": "VASP 6.6.1, with our DFT code for the band gap and the permittivities, and pydefect 0.10.1 for the correction", "known_error": "This sort of defect wasn't checked systematically, but donors' levels deeper than 0.1 eV were 0.3 eV from measured ones on average, and anion vacancies' 0.5 eV; it binds localised holes less deeply than our study in r²SCAN, by up to 2 eV in the widest gaps."}, "notes": ["Charges from +2 to −2 were calculated, in a supercell of 63 atoms whose images lie 11.2 Å apart. There, at one mean-value k-point, away from Γ, VASP relaxed 13 defect structures with PBEsol, and then, with r²SCAN, the best at each charge that the defect held. A relaxation stops, often at its first step in the second functional, once it is predicted to gain under 4 meV more in the first or 8 meV in the second, and that gain is counted. One that runs out of steps may have up to 50 meV left. The size correction (after Kumagai and Oba) uses a static permittivity of 20 to 44 by axis.", "This Ba has no valence electron left to give once the defect's charge is −2, so at 0 the further holes are on the host's atoms, some of which may have formed a new bond. Only the nearest neighbours are listed, so longer bonds may be left out.", "The remaining notes are on the crystal's structure and ground state.", "The gap in r²SCAN is typically 20 to 30% too narrow, by our tests."], "caution": "Some of these results are doubtful; see the notes after them.", "structure": {"cell": {"a": 4.196, "c": 13.474}, "sites": [["Ba", "4e", 0, 0, 0.3527], ["Zr", "2a", 0, 0, 0], ["O", "4c", 0, 0.5, 0], ["O", "4e", 0, 0, 0.1572]], "relaxed_in": "r²SCAN", "starting_structure": "a calculated one from the Materials Project"}, "values": {"host_band_gap_eV": 4.6, "stable_charges": null, "transition_levels": [{"charges": "+1/0", "above_valence_band_eV": null, "below_conduction_band_eV": null}, {"charges": "0/-2", "above_valence_band_eV": 1.73, "below_conduction_band_eV": 2.88}]}, "ground_state": {"method": "r²SCAN", "program": "our DFT code", "energy_above_hull_meV_per_atom": 0, "magnetic_order": "none"}, "notes_on_the_results": {"notes": ["VASP then ran HSE06 on five of the defect's structures and on the perfect cell, with the atoms held. Those are the states that were stable in r²SCAN or might become so, and the hybrid hasn't tested any other charge. The valence-band top is the perfect cell's highest level, moved by r²SCAN's step from its k-point to the true top, and the gap of 4.6 eV is HSE06's by our DFT code.", "The study in r²SCAN has these doubts. At a charge of +1, but for the move of the valence-band top to HSE06's, holes are bound hardly more deeply than in the perfect crystal, if at all, and may lie on the host. So that charge isn't counted. By this method a hole also traps itself in the perfect crystal, by 0.50 eV, so no more than the rest of its depth binds it to the defect. Whether a charge more positive than 0 is stable isn't known, since that turns on an energy that this method can't give. The hybrid ran only on its structures, so a level beside a charge of +1 isn't settled here either.", "As the Fermi level rises through the gap, the defect's charge seems to go from +1 to 0, then −2. (+1/0) isn't settled, and came out 1.07 eV above the valence-band top and 3.53 eV below the conduction-band bottom. (0/−2) lies 1.73 eV above the valence-band top and 2.88 eV below the conduction-band bottom. It takes more than one electron at once (negative U), and there the charge −1 lies 0.21 eV higher.", "Counting from the valence-band top, the study from r²SCAN's energies, in the same gap, has (+1/0) at 1.24 eV; (0/−1) unsettled at 1.68 eV; (−1/−2) at 1.71 eV. That study's energy at a charge of −1 isn't plain r²SCAN's, whose self-interaction tends to spread a carrier. The trapped hole's energy is taken from its orbital, as calculated in the same structure without that carrier. Not all of that study's levels are settled.", "At a charge of −2, it has 6 O at 2.38 to 2.64 Å, where Zr had 6 O at 2.10 Å, and lies 0.4 Å off the site, and one O atom has moved 1.3 Å off its site. At a charge of 0, it has 6 O at 2.38 to 2.82 Å, where Zr had 6 O at 2.10 Å, and lies 0.7 Å off the site, and one O atom has moved 1.8 Å away from the defect's site. At a charge of +1, with one unpaired electron and 88% of the atoms' spin on two O, it has 6 O at 2.37 to 2.70 Å, where Zr had 6 O at 2.10 Å, and lies 0.5 Å off the site, and one O atom has moved 1.7 Å away from the defect's site.", "At a charge of 0, HSE06 leaves a force of 1.0 eV/Å, net of any in the perfect cell, on an atom, so that state might gain up to some tenths of an eV by relaxing. With self-interaction taken out, the study in r²SCAN traps a hole 1.71 eV from the valence-band top, at a charge of −1. Methods can differ by half an eV or more on such a carrier, even on one structure.", "HSE06 often makes so wide a gap too narrow, by a few tenths of an eV or, in the widest, by over 2 eV, so levels may lie further from one edge or both than is given, and one just inside the true gap may be missed."]}, "run_times": {"this_property": ["Our DFT code, r²SCAN single point (7 atoms, 72 k-points): 6 s on 4 vCPUs (AMD EPYC).", "Our DFT code, HSE06 single point with band energies (7 atoms, 75 k-points, bands at 3 k-points): 19 s on 16 vCPUs (AMD EPYC).", "Our DFT code, r²SCAN single point with band energies (7 atoms, 147 k-points, bands at 4 k-points): 6 s on 4 vCPUs (AMD EPYC).", "Our DFT code, r²SCAN DFPT Γ-point phonons, permittivity and Born charges with their ground state (7 atoms, 72 k-points, 72-point k-mesh for the density and further k-points of its own for the field's response): 48 s on 4 vCPUs (Intel Xeon Platinum 8259CL).", "pydefect, finite-size charge corrections, 26 runs: 2 to 5 s each on 4 vCPUs, summing to 77 s.", "Its runs, timed or not, include those on the perfect crystal, and the semilocal search for the defect's structures."]}}